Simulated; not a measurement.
{"formula": "LaNiZn", "space_group": "Pnma", "property": "relaxed structure and formation energy", "method": {"name": "r²SCAN", "program": "dft", "known_error": "On alloys and other crystals with few anions or none in our tests, it missed measured formation enthalpies by 0.05 eV per atom and volumes by 1.5% on average. Its competing phases and elements may have used any of our builds. Put on one zero, their energies agreed within 0.13 meV per atom in nine of ten, but about one magnetic run in fifty ended in another state."}, "notes": ["A learned potential took the relaxation's first steps, and DFT finished it. No distortion of lower symmetry was looked for, except any that an order of spins or orbitals brings, so the crystal may be unstable against one.", "The hull is built from a list of measured and predicted phases of these elements, in the same method. Most of those were relaxed by a learned potential and then loosely by DFT, which in a few left the potential's cell as it was.", "In our tests the cohesive energies of 22 transition metals missed by 0.4 eV per atom on average, and a compound carries its elements' errors in proportion.", "The states at the Fermi level are averaged over about 0.1 eV.", "The formation energy is relative to double hcp La, ferromagnetic fcc Ni and hcp Zn."], "structure": {"cell": {"a": 6.932, "b": 4.201, "c": 8.013}, "sites": [["La", "4c", 0.05, 0.25, 0.1829], ["Ni", "4c", 0.2651, 0.25, 0.8824], ["Zn", "4c", 0.128, 0.25, 0.5598]], "relaxed_in": "r²SCAN", "before_relaxation": {"source": "a guess, made by putting other elements into another crystal's structure, and relaxing or resizing it with learned potentials", "space_group": "Pnma", "cell": {"a": 6.986, "b": 4.249, "c": 7.891}, "sites": [["La", "4c", 0.0542, 0.25, 0.1826], ["Ni", "4c", 0.2664, 0.25, 0.8827], ["Zn", "4c", 0.1289, 0.25, 0.5615]]}}, "values": {"formation_energy_eV_per_atom": -0.354, "energy_above_hull_meV_per_atom": 5, "cohesive_energy_eV_per_atom": 3.71, "band_gap_eV": 0.0, "states_at_fermi_level_per_eV_per_atom": 0.69, "unenhanced_sommerfeld_coefficient_mJ_per_K2_per_mol_of_atoms": 1.62, "density_g_per_cm3": 7.48, "volume_Å3_per_atom": 19.45, "magnetic_order": "none", "dimensions_of_bonding": 3, "is_polar": false, "nearest_neighbours_Å": {"Ni–Zn": 2.56, "La–Ni": 2.83}, "neighbours": {"La": "5 Ni (1 at 2.83, 2 at 2.93 and 2 at 3.08 Å), 6 Zn at 3.07 to 3.51 Å and 4 La (2 at 3.63 and 2 at 3.67 Å)", "Ni": "4 Zn (1 at 2.56, 2 at 2.64 and 1 at 2.75 Å) and 5 La (1 at 2.83, 2 at 2.93 and 2 at 3.08 Å)", "Zn": "4 Ni (1 at 2.56, 2 at 2.64 and 1 at 2.75 Å), 2 Zn at 2.91 Å and 6 La at 3.07 to 3.51 Å [distorted cuboctahedron]"}, "lowest_mixture_of_other_formulas": [{"formula": "La3Ni4Zn2", "space_group": "C2/m", "share_of_atoms": 0.512, "formation_energy_eV_per_atom": -0.342, "structure_is_from": "OQMD"}, {"formula": "LaNiZn2", "space_group": "Cmcm", "share_of_atoms": 0.293, "formation_energy_eV_per_atom": -0.406, "structure_is_by_analogy": true}, {"formula": "La11Ni4Zn9", "space_group": "Cmmm", "share_of_atoms": 0.195, "formation_energy_eV_per_atom": -0.332, "structure_is_from": "Alexandria"}], "energy_above_that_mixture_meV_per_atom": 5}, "notes_on_the_results": {"notes": ["Another structure of this formula, one from the Materials Project in space group P-62m, lies 2 meV per atom above the crystal, which counts as a tie, and its volume is about 2% larger.", "The relaxed crystal is itself among the listed phases, one built by analogy with a form of LaPdZn.", "No lower state came from starting with parallel or opposed spins."]}, "run_times": {"relaxation_and_ground_state": ["The learned potential PET-OMat, first guess at the structure, which DFT may not use (12 atoms): 12 s on 4 vCPUs (AMD EPYC).", "r²SCAN single point, 9 runs (12 atoms): from 21 s (144 k-points, light settings) to 75 s (144 k-points, spin-polarised, light settings) on 4 vCPUs (Intel Xeon), summing to 6.1 min.", "r²SCAN single point, 3 runs (spin-polarised, light settings): from 26 s (12 atoms, 144 k-points) to 77 s (24 atoms, 96 k-points) on 16 vCPUs (Intel Xeon), summing to 2.4 min.", "r²SCAN relaxation (12 atoms, 168 k-points, 9 steps): 30 s on 16 vCPUs (Intel Xeon).", "r²SCAN single point with band energies (12 atoms, 200 k-points, bands at 184 k-points): 20 s on 16 vCPUs (Intel Xeon).", "Together these used 77 vCPU-minutes."]}}